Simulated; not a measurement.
{"formula": "Ra2US6", "space_group": "P4_2/nmc", "property": "refractive index and optical absorption", "method": {"name": "r²SCAN+rVV10 by independent particles, moved to HSE06's gap, without excitons, local fields, phonons or spin–orbit coupling", "program": "dft", "known_error": "We have no test on magnets, and in our tests on 54 other crystals with direct gaps over 1.2 eV, it missed the refractive index measured below the gap by 3% on average."}, "notes": ["Spin–orbit coupling, which is left out, splits a partly filled f shell, and may change the gap and this spectrum markedly.", "The onsets share the error of HSE06's gap. We have no test on such magnets, and in our tests on four magnetic dioxides of actinides HSE06 missed the measured gap by 0.3 eV on average.", "Coordinates of k are in the reciprocal axes of the conventional cell.", "The remaining notes are on the crystal's structure and ground state.", "Nearly all the compounds of Ra from which the hull is built are copies of like elements' compounds, so a missing competing phase is likelier than usual.", "A partly filled 5f shell has several states in r²SCAN, and a calculation can end in one that is up to 0.1 eV per atom above the lowest, with another gap and another ranking of the magnetic orders.", "The ground state's moments on uranium are the spins alone, without the orbital moments that spin–orbit coupling brings. The real moments on uranium, and their order, may be quite different, or they may vanish.", "r²SCAN puts the filled 5f levels of uranium too high and the empty ones too low, so the real gap may be much wider than r²SCAN's.", "With spin–orbit coupling a gap in r²SCAN+rVV10 is usually too narrow, so it needn't be nearer the real one than the gap without.", "r²SCAN+rVV10 can choose the wrong magnetic order, or give one to a crystal that really has none."], "caution": "Some of these results are doubtful; see the notes after them.", "values": {"refractive_index_at_long_wavelengths": 2.32, "electronic_permittivity": 5.39, "refractive_index_at_589_nm": 2.5, "refractive_index_at_589_nm_by_polarisation": {"across c": 2.58, "along c": 2.33}, "birefringence_at_long_wavelengths": 0.142, "birefringence_at_589_nm": 0.275, "abbe_number": null, "onset_of_direct_absorption_at_1_per_μm_eV": 2.39, "onset_above_band_gap_eV": 0.32, "onset_of_direct_absorption_at_10_per_μm_eV": 2.76, "direct_absorption_at_589_nm_per_μm": 0, "efficiency_of_an_ideal_solar_cell_0.5_μm_thick_by_direct_absorption_percent": 14.1}, "structure": {"origin_choice": 2, "cell": {"a": 5.53, "c": 15.978}, "sites": [["Ra", "4c", 0.75, 0.25, 0.1163], ["U", "2a", 0.75, 0.25, 0.75], ["S", "4d", 0.25, 0.25, 0.2299], ["S", "8g", 0.25, 0.5623, 0.4143]], "relaxed_in": "r²SCAN+rVV10", "starting_structure": "a guess, made by putting other elements into another crystal's structure, with its cell estimated from like compounds, by learned potentials and a fit to DFT's volumes"}, "ground_state": {"method": "r²SCAN+rVV10", "program": "dft", "energy_above_hull_meV_per_atom": 0, "magnetic_order": "ferromagnetic", "kind_of_order_is_decided_in_this_method": false}, "notes_on_the_results": {"notes": ["Every transition is moved up by 1.66 eV, which makes the least direct gap 2.22 eV, as in HSE06. The band gap in HSE06 is 2.06 eV, and without phonons nothing is absorbed between the two.", "The transition across r²SCAN+rVV10's least direct gap, at a point near k = (0.37, 0, 0.5), is forbidden or nearly so: its Kane energy 2|p|²/m is under 0.01 eV. The first transition at that point whose mean Kane energy is 1 eV or more lies 2.07 eV higher.", "Some polarisation reaches 1 per μm at 2.22 eV, and at 2.51 eV all of them do, a spread of 0.29 eV. By axis, it is first reached at 2.38 eV across c and 2.51 eV along c. In between, the strongest absorption falls back to 0.72 per μm, at 2.36 eV.", "Up to 9 eV, the mean ε₂, smoothed by 0.1 eV, has peaks of 1.5 at 2.7 eV and 7.9 at 7.9 eV.", "The mean index rises by 0.1269 from 656 to 486 nm, for an Abbe number of 11.8, which doesn't count, since the crystal absorbs at or near those wavelengths.", "Sunlight (AM1.5G) offers 13.2 mA/cm² above the band gap of 2.06 eV, of which a film 500 nm thick on a mirror, with no reflection at its front, absorbs 8.7 by direct transitions. With only the radiative loss of a perfect absorber with that gap, a film's efficiency would be 14.1%. That is as uncertain as the absorption near the edge.", "The shift exceeds the gap that it corrects, so the strength of the absorption near the edge is uncertain. Where that absorption is strong, the index is uncertain too, even at long wavelengths. In a magnet one shift for all transitions is crude, and those within an ion's own shell, which colour many such crystals, are missing. Its magnetic order, with its orbitals, has less symmetry than the given structure, and so adds to any difference between polarisations. Domains, or warmth, would average that part out. Local fields, which are strong in a molecule or a molecular ion, would lower the index most along its bonds, and can halve the birefringence. With uranium, spin–orbit coupling could lower the edge by anything from almost nothing to about 1.2 eV, and no value from this spectrum is corrected for that. If p, d or f levels of uranium form a band edge, spin–orbit coupling mixes them, which can brighten a weak or forbidden transition, though not one that parity forbids, and can shrink the spread between polarisations. r²SCAN+rVV10 misplaces the f levels of uranium, so the transitions from or to them are unreliable.", "The order of its spins splits polarisations that the given structure makes alike, so the spread of the onsets is unsure, and the birefringence may owe something to that order.", "The remaining notes are on the crystal's structure and ground state.", "The magnetic order is undecided, since the lowest states are too close to rank with confidence.", "A distortion to a lower symmetry strains the crystal by up to 0.6% and shifts atoms by up to 0.02 Å, which is averaged out in the structure that is given."]}, "run_times": {"this_property": ["HSE06 single point with band energies, 2 runs (18 atoms, 12 k-points, bands at 9 k-points, spin-polarised): 14 to 26 min each on 32 vCPUs (Intel Xeon).", "PBEsol+U single point, 2 runs (18 atoms, 9 k-points, spin-polarised): 23 to 24 s each on 4 vCPUs (Intel Xeon).", "PBEsol+U search for the lowest filling of the orbitals (18 atoms, 9 k-points, spin-polarised, light settings): 4.6 min on 4 vCPUs (Intel Xeon).", "r²SCAN+rVV10 single point with independent-particle optics, 2 runs (18 atoms, 100 k-points, spin-polarised): 2.2 min (1 k-point for the optics, 72 empty bands) and 32 min (132 empty bands, k·p interpolation between the k-points) on 16 vCPUs (Intel Xeon).", "Together these used 31 vCPU-hours."]}}